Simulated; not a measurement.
{"formula": "NiTi2Te4", "space_group": "C2/m", "property": "magnetocrystalline anisotropy and orbital moments", "method": {"name": "r²SCAN with spin–orbit coupling, in the projected form, by second variation, summed by tetrahedra, without the spins' canting", "program": "dft", "known_error": "On 20 ferromagnetic metals in our tests, given their measured structures and orders, it had the measured easy direction for 16 and the anisotropy constant within a factor of two for 10, but another order can reverse its sign. r²SCAN has no unique form for spins that can tilt. On 60 random magnets with small cells, in the DFT code but with smearing, older PAW data and coarser k-meshes, the spin–orbit part in its multicollinear form, which we trust less, differed from the projected form's by a median of 21%, and had the other sign for 6."}, "notes": ["In the calculated order, spins are opposed in all of the Ni–Ti pairs at 3.16 Å and in none of the Ti–Ti pairs at 3.69 Å. The real crystal's pattern can be another.", "The anisotropy is for 0 K, and includes the dipolar energy. We haven't tested the orbital moments against measurements.", "An element's sites are numbered as they come in the structure.", "The remaining notes are on the crystal's structure and ground state.", "r²SCAN can give a metal moments that are too large, or that the real one lacks, and can choose the wrong order."], "structure": {"cell": {"a": 14.19, "b": 3.869, "c": 6.71, "beta": 117.49}, "sites": [["Ni", "2a", 0, 0, 0], ["Ti", "4i", 0.2511, 0, 0.2672], ["Te", "4i", 0.1138, 0, 0.4503], ["Te", "4i", 0.378, 0, 0.0424]], "relaxed_in": "r²SCAN", "starting_structure": "a calculated one from the Alexandria database"}, "values": {"anisotropy_constant_MJ_per_m3": 0.6, "anisotropy_energy_meV_per_magnetic_atom": 0.2, "easy_axis": "[0.54 0 1]", "hard_axis": "b", "direction_is_clear_of_the_k_point_error": true, "orbital_moments_μB": {"spins along [0.54 0 1]": {"Ni": 0.06, "Ti": -0.002, "Te1": 0.006, "Te2": 0.003}, "spins along [−0.32 0 1]": {"Ni": 0.035, "Ti": -0.004, "Te1": 0.005, "Te2": 0.004}}}, "ground_state": {"method": "r²SCAN", "program": "dft", "energy_above_hull_meV_per_atom": 92, "magnetic_order": "ferrimagnetic", "kind_of_order_is_decided_in_this_method": false}, "notes_on_the_results": {"notes": ["Spin–orbit coupling is added to the collinear state by second variation. In r²SCAN the spin moments within atomic spheres are Ni −0.73, Ti 0.48, Te1 −0.06, Te2 −0.08 μB. The magnetic atoms are taken to be those of Ni and Ti.", "The easiest direction is [0.54 0 1]. Spins along [−0.32 0 1] cost 0.203 meV per magnetic atom more, and along b, the hardest, 0.519. The barrier between the first two is K = 0.60 MJ/m³, to within about 0.09 from the k-points and how they are summed.", "In meV per magnetic atom, the energy along [−0.32 0 1] less that along [0.54 0 1] is made of +0.145 from spin–orbit coupling in second variation with smearing, +0.060 from removing the smearing and −0.002 from the dipolar fields between the atoms (without a sample's shape). Half the change in each element's spin–orbit energy is Ni +0.006, Ti +0.007, Te +0.058. That splits what two elements cause together equally between them, and would add up to the first part if second order were exact. Here the shares add up to +0.072, which is far from it, so they are at best a rough guide to which element causes the anisotropy.", "Orbital moments are means over a site's atoms, projected on orthogonalised (Löwdin) atomic orbitals, in second variation, and positive where parallel to the atom's spin.", "The dipolar part is summed over the spin density of the run without spin–orbit coupling. It leaves out each atom's field on itself, taking an atom to be all the points that lie nearest to it.", "In its projected form, r²SCAN sees the spin density only along the direction that is being tested, so a tilt of the spins away from that direction has no exchange field. Symmetry lets the spins cant when they lie along some of these directions. The projected form leaves out the energy of that canting, which can exceed the whole anisotropy, and reverse its sign.", "The finest k-mesh has 7,290 points. The directions' energies are summed on it by tetrahedra, which have no smearing but converge more slowly with the k-mesh. The density, the spin and orbital moments and the elements' shares have a Gaussian smearing of 0.1 eV. The PAW data and the cutoff, of 528 eV, are the defaults of the DFT code."]}, "run_times": {"this_property": ["r²SCAN single point (7 atoms, 270 k-points, spin-polarised): 46 s on 8 vCPUs (Intel Xeon).", "NumPy and SciPy, dipolar sum over the spin density: 4 s on 8 vCPUs (Intel Xeon).", "r²SCAN single point with force-theorem magnetic anisotropy, continued from the converged state, 2 runs (7 atoms, 270 k-points, spin-polarised): 4.7 min (2,160-point k-mesh for the non-self-consistent bands) and 12 min (7,290-point k-mesh for the non-self-consistent bands) on 8 vCPUs (Intel Xeon).", "Together these used 2.4 vCPU-hours."]}}